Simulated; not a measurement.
{"formula": "NiPdPt4", "space_group": "P4/mmm", "property": "electric field gradients and quadrupole couplings", "method": {"name": "r²SCAN", "program": "our DFT code", "known_error": "These runs use our DFT code's usual PAW data, as the ground state did."}, "notes": ["The gradients are for atoms at rest. Vzz is the tensor's principal value of largest size. A coupling is the size of eQVzz/h, for the isotope's tabulated quadrupole moment Q (Stone, IAEA, INDC(NDS)-0833, 2021). A site's number counts its element's sites in the structure's order.", "Spin–orbit coupling is left out, which can move the gradients at and beside Pt. In our tests it moved some heavy elements' by next to nothing, and Bi's in Bi₂Se₃ by over half.", "The gradients are those of the magnetic state, whose order, uneven filling of the orbitals or slight distortion can give a site a gradient or an asymmetry that the structure's symmetry forbids. Where it makes a site's atoms differ, the largest is given. An NQR line leaves out the hyperfine field of that order, which would split it.", "The remaining notes are on the crystal's structure and ground state.", "r²SCAN can give a metal moments that are too large, or that the real one lacks, and can choose the wrong order."], "caution": "Some of these results are doubtful; see the notes after them.", "structure": {"cell": {"a": 2.748, "c": 11.539}, "sites": [["Ni", "1a", 0, 0, 0], ["Pd", "1d", 0.5, 0.5, 0.5], ["Pt", "2g", 0, 0, 0.3266], ["Pt", "2h", 0.5, 0.5, 0.1496]], "relaxed_in": "r²SCAN", "starting_structure": "a calculated one from the Alexandria database"}, "values": {"sites": {"Ni": {"Vzz_1e21_V_per_m2": 2.16, "asymmetry": 0.0, "isotope": "61Ni", "quadrupole_coupling_size_MHz": 8.44, "highest_NQR_line_MHz": 4.22}, "Pd": {"Vzz_1e21_V_per_m2": null}, "Pt1": {"Vzz_1e21_V_per_m2": -1.13, "asymmetry": 0.0, "Vzz_axis": "along c"}, "Pt2": {"Vzz_1e21_V_per_m2": 1.35, "asymmetry": 0.0, "Vzz_axis": "along c"}}}, "ground_state": {"method": "r²SCAN", "program": "our DFT code", "energy_above_hull_meV_per_atom": 13, "magnetic_order": "ferromagnetic", "kind_of_order_is_decided_in_this_method": false}, "notes_on_the_results": {"notes": ["In 10²¹ V/m², Vzz comes out as +0.46 (asymmetry 0.00) at Pd. That isn't given as a value, since it changes much with the k-points.", "At Pt1, a coarser mesh of k-points changes the gradient by 5%.", "At Pt2, a coarser mesh of k-points changes the gradient by 13%.", "By Löwdin's projections in our DFT code, Pt1's d orbitals hold 8.98 electrons, and dxy + dx²−y² − (dxz + dyz)/2 − dz² is −0.06, with z along the axis of Vzz; Pt2's d orbitals hold 8.99 electrons, and dxy + dx²−y² − (dxz + dyz)/2 − dz² is −0.06, with z along the axis of Vzz. These counts move charge from anions to cations, so they compare only between sites with like neighbours, and to about 0.03 electron. A positive imbalance makes Vzz more positive, but uneven p orbitals, which aren't counted, often outweigh it.", "The gradient at Pt1 and Pt2 is what is left of large parts that cancel.", "The gradient at Ni is less sure than the known error says. In our repeats of gradients over 0.3 × 10²¹ V/m² that passed our other checks, our DFT code's and VASP's sizes differed by over a quarter at 17 of 48 sites of Ni, against 4% of the sites of most other elements.", "At Ni, a coarser mesh of k-points may change the gradient by up to a quarter, or by 0.04 × 10²¹ V/m² where it is small.", "We haven't compared a gradient at Pt1 and Pt2 with measurement, so the known error doesn't cover it.", "The remaining notes are on the crystal's structure and ground state.", "The magnetic order is undecided, since the lowest states are too close to rank with confidence."]}, "run_times": {"this_property": ["Our DFT code, r²SCAN single point with electric field gradients (6 atoms, 4,410 k-points, spin-polarised): 28 s on 16 vCPUs (Intel Xeon).", "Our DFT code, r²SCAN single point with electric field gradients on a coarser k-mesh as a check (6 atoms, 2,048 k-points, spin-polarised): 2.3 min on 4 vCPUs (Intel Xeon).", "Our DFT code, r²SCAN single point (6 atoms, 1,296 k-points, spin-polarised): 98 s on 4 vCPUs (AMD EPYC).", "Together these used 23 vCPU-minutes."]}}